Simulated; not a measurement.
{"formula": "VMoF6", "space_group": "R-3", "property": "magnetic ground state among collinear orders", "method": {"name": "r²SCAN+U (U = 1 eV on V and 2.7 eV on Mo)", "program": "dft", "known_error": "On oxides and halides with a U in our tests, it told rightly whether a magnet has a net moment or is an antiferromagnet in 158 of 184, missed measured ordered moments by 0.3 μB on average, and gave an order to 10 of 11 that really have none. Its competing phases and elements may have used one too. Put on one zero, their energies agreed within 0.13 meV per atom in nine of ten, but about one magnetic run in fifty ended in another state."}, "notes": ["The moments are spins alone, and a site's is that within a sphere whose radius is about 0.4 of its atom's shortest bond. That holds only a third to three quarters of a 4d or 5d ion's spin.", "The gap in r²SCAN+U may be too narrow, but a U on Mo or W can also open a gap in a crystal that is really a metal."], "caution": "Some of these results are doubtful; see the notes after them.", "structure": {"cell": {"a": 5.121, "c": 13.947}, "sites": [["V", "3a", 0, 0, 0], ["Mo", "3b", 0, 0, 0.5], ["F", "18f", 0.0134, 0.3718, 0.748]], "relaxed_in": "r²SCAN+U (U = 1 eV on V and 2.7 eV on Mo)", "starting_structure": "a guess, made by putting other elements into another crystal's structure, and relaxing or resizing it with learned potentials"}, "values": {"magnetic_order": "ferromagnetic", "kind_of_order_is_decided_in_this_method": true, "net_moment_μB_per_formula_unit": 5.0, "magnetisation_T": 0.55, "site_moments_μB": {"V": 1.58, "Mo": 1.76}, "list_of_orders": [{"order": "parallel spins", "energy_meV_per_magnetic_atom": 0}, {"order": "spins opposed in 1/6 of the Mo–V pairs at 3.76 Å and 1/3 of the Mo–Mo pairs at 5.51 Å", "energy_meV_per_magnetic_atom": 1.9}, {"order": "spins opposed in 1/4 of the Mo–V pairs at 3.76 Å and half of the Mo–Mo pairs at 5.51 Å", "energy_meV_per_magnetic_atom": 2.6}, {"order": "Mo opposed to V (spins opposed in all of the Mo–V pairs at 3.76 Å and none of the Mo–Mo pairs at 5.51 Å)", "energy_meV_per_magnetic_atom": 11.2}]}, "ground_state": {"method": "r²SCAN+U", "program": "dft", "energy_above_hull_meV_per_atom": 0}, "notes_on_the_results": {"notes": ["By their coarse meshes of k-points, the list's energies can be several meV off.", "This is the lowest state found from ten collinear starts. The list's distances and energies, per V or Mo atom, are from rougher runs with fewer k-points, on the structure relaxed from parallel spins. With the two compared states relaxed and with the full k-points, the best other state of short period (spins opposed in 1/3 of the Mo–V pairs at 3.76 Å and 2/3 of Mo–Mo at 5.51 Å) lies 2.7 meV per V or Mo atom higher. An order that turns over less often, as with two layers up and two down, lies closer to parallel spins, at +1.6 meV per V or Mo atom with the full k-points, but isn't counted as the best other state. The list leaves out further states, from +3.4 up.", "The electrons with a U may settle in several states, and this is the lowest that a search found in this cell."]}}